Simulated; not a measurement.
{"formula": "CsCrP2Se2S5", "space_group": "C2", "property": "magnetic ground state among collinear orders", "method": {"name": "r²SCAN+rVV10", "program": "dft", "known_error": "On insulators without a U in our tests, it told rightly whether a magnet has a net moment or is an antiferromagnet in 124 of 135, missed measured ordered moments by 0.4 μB on average, and gave an order to 9 of 22 that really have none. Its competing phases and elements may have used any of our builds. Put on one zero, their energies agreed within 0.13 meV per atom in nine of ten, but about one magnetic run in fifty ended in another state."}, "notes": ["The moments are spins alone, and a site's is that within a sphere whose radius is about 0.4 of its atom's shortest bond.", "Without a U, the gap in r²SCAN+rVV10 of a compound with moments on an open d shell can be several times too narrow."], "caution": "Some of these results are doubtful; see the notes after them.", "values": {"magnetic_order": "antiferromagnetic", "kind_of_order_is_decided_in_this_method": true, "net_moment_μB_per_formula_unit": 0.0, "site_moments_μB": {"Cr": [2.75, -2.75]}, "list_of_orders": [{"order": "the ground state's order (spins opposed in all of the Cr–Cr pairs at 6.50 Å and none at 6.77 Å)", "energy_meV_per_magnetic_atom": -7.1}, {"order": "spins opposed in all of the Cr–Cr pairs at 6.50 Å and all at 6.77 Å", "energy_meV_per_magnetic_atom": -6.9}, {"order": "spins opposed in half of the Cr–Cr pairs at 6.50 Å and none at 6.77 Å", "energy_meV_per_magnetic_atom": -4.4}, {"order": "spins opposed in half of the Cr–Cr pairs at 6.50 Å and all at 6.77 Å", "energy_meV_per_magnetic_atom": -4.2}, {"order": "parallel spins", "energy_meV_per_magnetic_atom": 0}]}, "structure": {"cell": {"a": 8.721, "b": 9.643, "c": 6.766, "beta": 99.13}, "sites": [["Cs", "2a", 0, 0, 0], ["Cr", "2b", 0, 0.5603, 0.5], ["P", "4c", 0.1986, 0.2155, 0.5751], ["Se", "4c", 0.1858, 0.7387, 0.6861], ["S", "2b", 0, 0.0833, 0.5], ["S", "4c", 0.1418, 0.3863, 0.7194], ["S", "4c", 0.1567, 0.5914, 0.2385]], "relaxed_in": "r²SCAN+rVV10", "starting_structure": "a calculated one from the Open Quantum Materials Database"}, "ground_state": {"method": "r²SCAN+rVV10", "program": "dft", "energy_above_hull_meV_per_atom": 0}, "notes_on_the_results": {"notes": ["By their coarse meshes of k-points, the list's energies can be several meV off.", "Spins are opposed in all of the Cr–Cr pairs at 6.50 Å and in none at 6.77 Å. The spins form alternating (010) layers, 4.8 Å apart. With its spins parallel, the net moment is 3.00 μB per formula unit, which counts the spin outside the spheres too.", "This is the lowest state found from seven collinear starts. The list's distances and energies, per Cr, are from rougher runs with fewer k-points, on the structure relaxed from parallel spins. With the full k-points, and relaxed only where that promised a gain, this state lies 7.0 meV per Cr below parallel spins. Relaxing this order promised next to no gain, so its structure is the one to which the parallel start relaxed. The list leaves out further states, from +0.1 up."]}}